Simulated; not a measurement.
{"formula": "EuRu4Sb12", "space_group": "Im-3", "property": "relaxed structure and ground state", "method": {"name": "PBE+D3", "program": "dft", "in_general": "The crystal is relaxed with density functional theory in a plane-wave PAW code, using PBE+D3, with spin. That is PBE, a GGA functional, with the D3(BJ) correction for dispersion forces. DFT starts from a learned potential's guess (PET-MAD or PET-OMat) where that lies near the starting structure, and from the starting structure too where the guess goes far. A few collinear magnetic orders are tried wherever a moment survives, and the relaxation keeps the starting symmetry unless such an order lowers it. All this is at 0 K, for perfectly ordered crystals, without zero-point energy, spin–orbit coupling or a Hubbard U."}, "notes": ["Eu's 4f electrons are in the valence. Functionals often place such levels poorly, and we haven't tested PBE+D3 on them."], "caution": "Some of these results are doubtful; see the notes after them.", "values": {"volume_Å3_per_atom": 23.52, "density_g_per_cm3": 8.38, "formation_energy_eV_per_atom": -0.334, "band_gap_eV": 0.0, "magnetic_order": "ferromagnetic", "net_spin_moment_μB_per_formula_unit": 6.48, "largest_atomic_spin_moment_μB": 6.8}, "structure": {"cell": {"a": 9.283}, "sites": [["Eu", "2a", 0, 0, 0], ["Ru", "8c", 0.25, 0.25, 0.25], ["Sb", "24g", 0, 0.158, 0.342]], "relaxed_in": "PBE+D3", "starting_structure": "a calculated one from the Materials Project", "before_relaxation": {"space_group": "Im-3", "cell": {"a": 9.341}, "sites": [["Eu", "2a", 0, 0, 0], ["Ru", "8c", 0.25, 0.25, 0.25], ["Sb", "24g", 0, 0.1584, 0.3419]]}}, "notes_on_the_results": {"notes": ["Relaxed EuRu₄Sb₁₂: space group Im-3, 17 atoms in the primitive cell, 23.52 Å³ per atom, 8.38 g/cm³", "Neighbours: Eu has 12 Sb at 3.50 Å. Ru has 6 Sb at 2.62 Å [octahedron, angles 84 to 96°]. Sb has 2 Ru at 2.62 Å (125° apart), 2 Sb at 2.93 Å and 1 Eu at 3.50 Å.", "Formation energy: −0.334 eV per atom, from bcc Eu (space group Im-3m, antiferromagnetic in PBE+D3), hcp Ru (space group P6_3/mmc) and rhombohedral Sb (space group R-3m).", "Magnetism: undecided, since the lowest states are too close to rank with confidence. One has opposed spins and no net moment, and the results here are for another, which is ferromagnetic, with a net moment of 6.48 μB per formula unit (μ₀M = 0.189 T). The moments within atomic spheres, whose radii are about 0.4 of each atom's shortest bond and so grow with it, are Eu 6.80, Ru −0.05 μB.", "This is the lowest state found from three collinear starts. On the structure relaxed from parallel spins, rougher runs with fewer k-points give the states these energies in meV per Eu, by the share of Eu–Eu pairs that are opposed: parallel, 0; all at 8.04 Å, +0.6; half at 8.04 Å, +4.3. With the full k-points, and relaxed only where that promised a gain, the best other state lies 1.0 meV per Eu higher.", "Band gap (PBE+D3): none, so it is a metal. The density of states at the Fermi level, averaged over about 0.1 eV, is 0.60 per eV per atom. Its spin polarisation is 26%, in favour of the majority spin."]}, "run_times": {"this_calculation": ["PBE+D3 single point, 5 runs (17 atoms, spin-polarised): from 11 s (3×3×3 k-mesh) to 30 s (6×6×6 k-mesh) on 4 vCPUs (Intel Xeon), summing to 1.7 min.", "PBE+D3 single point, 3 runs (34 atoms, spin-polarised): from 10 s (54 k-points, light settings) to 38 s (64 k-points, light settings) on 16 vCPUs, summing to 65 s.", "PBE+D3 relaxation (17 atoms, 5×5×5 k-mesh, spin-polarised, 5 steps): 11 s on 16 vCPUs (AMD EPYC).", "PBE+D3 single point with band energies (17 atoms, 6×6×6 k-mesh, bands at 35 k-points, spin-polarised): 16 s on 16 vCPUs (AMD EPYC).", "s-dftd3, D3 dispersion energies at several volumes (17 atoms): 1 s on 4 vCPUs (AMD EPYC).", "Together these used 31 vCPU-minutes."]}}